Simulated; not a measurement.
{"formula": "(H3O)UVO6", "space_group": "P2_1/c", "property": "refractive index and optical absorption", "method": {"name": "r²SCAN+rVV10 by independent particles, moved to HSE06's gap, without excitons, local fields, phonons or spin–orbit coupling", "program": "dft", "known_error": "In our tests on 54 crystals with direct gaps over 1.2 eV, it missed the refractive index measured below the gap by 3% on average, while Abbe numbers were about a quarter too high, and absorption near the edge was often only half the measured."}, "notes": ["Local fields would lower the index and the absorption most for light polarised perpendicular to its layers. In our tests on four layered semiconductors, that index less the one within the layers was 0.2 to 0.6 too high, so a large birefringence may be half the real one, and a small one many times too small or of the wrong sign. With an empty 5f shell, the real absorption can begin far under HSE06's gap. UO₃'s begins about 1 eV under it (Wei et al., Chem. Sci. 16, 6744, 2025), and uranyl salts absorb from 2.5 eV (Skrodzki et al., Sci. Rep. 8, 11629, 2018), though our HSE06 gives UO₂F₂ a gap of 5.0 eV. If p, d or f levels of uranium form a band edge, spin–orbit coupling mixes them, which can brighten a weak or forbidden transition, though not one that parity forbids, and can shrink the spread between polarisations. r²SCAN+rVV10 misplaces the f levels of uranium, so the transitions from or to them are unreliable.", "The onsets share the error of HSE06's gap.", "The remaining notes are on the crystal's structure and ground state.", "Where empty 5f levels set the gap, that in r²SCAN+rVV10 can be far narrower than a hybrid functional's, and we haven't tested it against measurement.", "With spin–orbit coupling a gap in r²SCAN+rVV10 is usually too narrow, so it needn't be nearer the real one than the gap without."], "caution": "Some of these results are doubtful; see the notes after them.", "structure": {"cell": {"a": 6.72, "b": 8.191, "c": 10.432, "beta": 108.19}, "sites": [["U", "4e", 0.0191, 0.0232, 0.3222], ["V", "4e", 0.1338, 0.6423, 0.5581], ["O", "4e", 0.0358, 0.06, 0.1091], ["O", "4e", 0.0593, 0.6526, 0.0015], ["O", "4e", 0.1403, 0.7091, 0.7323], ["O", "4e", 0.245, 0.0551, 0.7424], ["O", "4e", 0.2849, 0.0976, 0.3928], ["O", "4e", 0.3696, 0.622, 0.5627], ["O", "4e", 0.471, 0.236, 0.6401], ["H", "4e", 0.3688, 0.7282, 0.8115], ["H", "4e", 0.3926, 0.1657, 0.6878], ["H", "4e", 0.4335, 0.1995, 0.5451]], "relaxed_in": "r²SCAN+rVV10", "starting_structure": "a calculated one from the Materials Project"}, "values": {"refractive_index_at_long_wavelengths": 1.97, "electronic_permittivity": 3.9, "refractive_index_at_589_nm": 2.03, "refractive_index_at_589_nm_by_polarisation": {"along b": 2.0, "nearly perpendicular to the ab plane": 2.02, "at 5° from a": 2.08}, "birefringence_at_long_wavelengths": 0.094, "birefringence_at_589_nm": 0.074, "abbe_number": 22, "onset_of_direct_absorption_at_1_per_μm_eV": 3.97, "onset_above_band_gap_eV": 0.04, "onset_of_direct_absorption_at_10_per_μm_eV": 4.22, "direct_absorption_at_589_nm_per_μm": 0, "efficiency_of_an_ideal_solar_cell_0.5_μm_thick_by_direct_absorption_percent": 0.0}, "ground_state": {"method": "r²SCAN+rVV10", "program": "dft", "energy_above_hull_meV_per_atom": 12, "magnetic_order": "none"}, "notes_on_the_results": {"notes": ["Every transition is moved up by 1.51 eV, which makes the least direct gap 3.93 eV, as in HSE06. That is also its band gap, to within 0.02 eV.", "The transition across r²SCAN+rVV10's least direct gap, at Γ, is weak: its Kane energy 2|p|²/m is 0.10 eV, as a mean over polarisations. The first transition at that point whose mean Kane energy is 1 eV or more lies 2.58 eV higher.", "Some polarisation reaches 1 per μm at 3.93 eV, and at 4.30 eV all of them do, a spread of 0.37 eV. The first polarisation lies nearly perpendicular to the ab plane and the last perpendicular to the bc plane, 80° apart.", "Up to 11 eV, the mean ε₂, smoothed by 0.1 eV, has peaks of 3.2 at 4.8 eV, 3.0 at 6.9 eV and 4.6 at 8.6 eV.", "Spin–orbit coupling, which is left out, narrows the least direct gap by 0.23 eV, and may move the onsets by as much.", "A uranyl group also absorbs light from about 2.5 eV (Skrodzki et al., 2018, Sci. Rep. 8, 11629), by an excitation within the group, which a band gap leaves out.", "The remaining notes are on the crystal's structure and ground state.", "The ground state's band edges weren't searched for again with spin–orbit coupling, so its gap with that may be too wide."]}, "run_times": {"this_property": ["HSE06 single point with band energies (48 atoms, 24 k-points, bands at 4 k-points): 4.5 min on 32 vCPUs (AMD EPYC).", "r²SCAN+rVV10 single point with independent-particle optics (48 atoms, 36 k-points, 338 bands, k·p interpolation between the k-points): 85 s on 16 vCPUs (AMD EPYC).", "r²SCAN+rVV10 single point with independent-particle optics (48 atoms, 36 k-points, 1 k-point for the optics, 133 empty bands): 44 s on 16 vCPUs (AMD EPYC).", "Together these used 3.0 vCPU-hours."]}}